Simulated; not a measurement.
{"formula": "AsS2", "space_group": "P2_1", "property": "point defect", "of": {"defect": "P on S's site", "site": ["S", "2a", 0.3957, 0.8154, 0.2457]}, "method": {"name": "HSE06 supercell at one k-point, with the atoms held where r²SCAN+rVV10 left them after a search in PBEsol, and corrected for its size", "program": "VASP 6.6.1, with our DFT code for the band gap and the permittivities, and pydefect 0.10.1 for the correction", "known_error": "Only two deep acceptors' levels were checked, which were 0.06 and 0.13 eV deeper than measured."}, "notes": ["Charges from +1 to −1 were calculated, in a supercell of 72 atoms whose images lie 10.0 Å apart. There, at one mean-value k-point, away from Γ, VASP relaxed ten defect structures with PBEsol, and then, with r²SCAN+rVV10, the best at each charge that the defect held. A relaxation stops, often at its first step in the second functional, once it is predicted to gain under 4 meV more in the first or 8 meV in the second, and that gain is counted. One that runs out of steps may have up to 50 meV left. The size correction (after Kumagai and Oba) uses a static permittivity of 7.4 to 13.7 by axis. Of three sites it is on the one that is lowest at a charge of −1, by 0.64 and 0.67 eV in PBEsol. Its other charges were started only there, and on another site its levels may differ. Of the eight sites that S has, only three were calculated.", "Only the nearest neighbours are listed, so longer bonds may be left out.", "The remaining notes are on the crystal's structure and ground state.", "The gap in r²SCAN+rVV10 is typically 20 to 30% too narrow, by our tests."], "caution": "The crystal's structure or ground state is in some doubt; see the notes after the results.", "structure": {"cell": {"a": 7.154, "b": 10.007, "c": 7.922, "beta": 106.16}, "sites": [["As", "2a", 0.0355, 0, 0.3759], ["As", "2a", 0.1107, 0.5092, 0.1562], ["As", "2a", 0.2676, 0.2839, 0.9375], ["As", "2a", 0.4055, 0.2906, 0.4684], ["S", "2a", 0.0509, 0.2848, 0.6594], ["S", "2a", 0.0532, 0.2877, 0.1117], ["S", "2a", 0.237, 0.9742, 0.6592], ["S", "2a", 0.2693, 0.0007, 0.2194], ["S", "2a", 0.3186, 0.5054, 0.9783], ["S", "2a", 0.3191, 0.5065, 0.4359], ["S", "2a", 0.3616, 0.7885, 0.6858], ["S", "2a", 0.3957, 0.8154, 0.2457]], "relaxed_in": "r²SCAN+rVV10", "starting_structure": "a calculated one from the Materials Project"}, "values": {"host_band_gap_eV": 2.06, "stable_charges": [1, -1], "further_charges_may_be_stable": true, "transition_levels": [{"charges": "+1/-1", "above_valence_band_eV": 0.78, "below_conduction_band_eV": 1.28}]}, "ground_state": {"method": "r²SCAN+rVV10", "program": "our DFT code", "energy_above_hull_meV_per_atom": 18, "magnetic_order": "none"}, "notes_on_the_results": {"notes": ["VASP then ran HSE06 on three of the defect's structures and on the perfect cell, with the atoms held. Those are the states that were stable in r²SCAN or might become so, and the hybrid hasn't tested any other charge. The valence-band top is the perfect cell's highest level, moved by r²SCAN's step from its k-point to the true top, and the gap of 2.1 eV is HSE06's by our DFT code.", "As the Fermi level rises through the gap, the defect's charge goes from +1 to −1. (+1/−1) lies 0.78 eV above the valence-band top and 1.28 eV below the conduction-band bottom. It takes more than one electron at once, but there the charge 0 lies 0.05 eV higher, so near that a negative U isn't shown.", "Counting from the valence-band top, the study from r²SCAN+rVV10's energies, in the same gap, has (+1/−1) at 0.69 eV.", "At a charge of −1, it has 1 S at 2.11 Å and 2 As at 2.38 to 2.51 Å, where S had 1 S at 2.05 Å and 1 As at 2.33 Å. At a charge of +1, it has 2 S at 2.06 to 2.13 Å and 1 As at 2.34 Å, where S had 1 S at 2.05 Å and 1 As at 2.33 Å, and lies 1.2 Å off the site, and one As atom has moved 0.8 Å away from the defect's site.", "The remaining notes are on the crystal's structure and ground state.", "Only estimates put some other structures of this formula higher, so one may still be lower. They rest partly on a stored DFT result in ABINIT's r²SCAN, shifted by a fit to the scale of our DFT code's r²SCAN+rVV10, and partly on a structure that a learned potential relaxed, and DFT didn't."]}, "run_times": {"this_property": ["Our DFT code, r²SCAN single point (24 atoms, 20 k-points): 17 s on 4 vCPUs (AMD EPYC).", "Our DFT code, r²SCAN single point (24 atoms, 72 k-points): 19 s on 16 vCPUs (AMD EPYC).", "Our DFT code, r²SCAN single point with band energies, 2 runs (24 atoms): 12 s (40 k-points, bands at 4 k-points) and 29 s (20 k-points, bands at 69 k-points) on 16 vCPUs (AMD EPYC).", "Our DFT code, r²SCAN single point with band energies (24 atoms, 20 k-points, bands at 5 k-points): 25 s on 4 vCPUs (AMD EPYC).", "Our DFT code, HSE06 single point (24 atoms, 36 k-points): 2.6 min on 32 vCPUs (AMD EPYC).", "Our DFT code, r²SCAN DFPT Γ-point phonons, permittivity and Born charges with their ground state (24 atoms, 40 k-points, 40-point k-mesh for the density and further k-points of its own for the field's response): 3.9 min on 16 vCPUs (AMD EPYC).", "pydefect, finite-size charge corrections, 11 runs: 2 to 4 s each on 4 vCPUs, summing to 29 s.", "Its runs, timed or not, include those on the perfect crystal, and the semilocal search for the defect's structures."]}}